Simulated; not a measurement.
{"series": "Wet etching by H₂O₂, as an oxidant, with 1 further water molecule: Si–SiH₃, with H or SiH₃ on the centre", "what_changes": "the number of SiH₃ groups on the centre", "about": "These values are gathered from the members' own records, and the series may have further members that aren't given here. A pair of members is compared in the methods that have both. The methods disagree on it if two put it in opposite orders, each by more than any stated margin, and it's otherwise too close to tell if one is within that margin. Signs are counted likewise. A percentage is null where the mean size is within the margin. Agreement between methods doesn't show that they're right.", "quantities": [{"quantity": "the free-energy barrier at 25 °C, in kJ/mol, as the largest rise from the separate reactants, their complex or an intermediate", "methods_and_checks": ["Each cluster is a free molecule, whose name gives the bond that breaks after a dash, or as atoms 1 and 2 of its SMILES, and one step's rate isn't a film's etch rate. The functionals' values are def2-TZVPD single points by PySCF 2.15.1, in SMD water unless another continuum is named, on B3LYP-D4's structures, which a learned potential proposed, and with B3LYP-D4's vibrations. Any CCSD(T) is Psi4 1.11's DLPNO, with MP2's correction to the basis limit and ωB97M-V's solvation. The separate reactants are the cluster alone, and the etchant with its waters, each at 1 mol/L but for water, which is pure. Every method's barrier is along the path whose top is the lowest found by ωB97M-V, though it may start from a minimum beside that path, and every method's highest free energy is on that same path, which needn't be the lowest by the other methods. These calculations missed their check against measurements. ωB97M-V's barriers are 13 kJ/mol (17%) off on average for molecules in water, and order 49 of 53 clearly different pairs rightly, but its differences are about as far off as the measured ones are large. Against films' etch rates it's 27 kJ/mol (30%) off for Si, Ge and their compounds, and 44 (54%) too low for metals' oxides. It orders only 24 of 35 clear pairs of films rightly, and wrongly makes nitride faster than silica in dilute HF, and Ge slower than Si in H₂O₂.", "In our oxidations by peroxides, ωB97M-V is on average 14 kJ/mol (about 12% of the barrier) above CCSD(T) at 100 highest saddles whose O–O is over 1.7 Å, by up to 49, but on average level with it at 292 shorter ones. So a barrier with a long O–O is probably too high, and its choice between two mechanisms with unlike O–O lengths is unreliable.", "The products' complex is the lowest oxidised form that was found, which may lie further steps beyond the last saddle."], "members": [{"member": "SiH₃–SiH₃", "note": "Oxidation in one step.", "ωB97M-V": 135.2, "PBE0-D3(BJ)": 130.7, "r²SCAN-D4": 113.5, "LC-ωPBE-D3(BJ)": 150.0, "CCSD(T)": 145.1, "ωB97M-V in C-PCM": 143.9}, {"member": "SiH₂(SiH₃)–SiH₃", "note": "Oxidation in several steps.", "ωB97M-V": 137.1, "PBE0-D3(BJ)": 139.0, "LC-ωPBE-D3(BJ)": 150.7, "ωB97M-V in C-PCM": 149.4}, {"member": "SiH(SiH₃)₂–SiH₃", "note": "Oxidation in several steps.", "ωB97M-V": 138.9, "PBE0-D3(BJ)": 142.1, "LC-ωPBE-D3(BJ)": 149.5, "ωB97M-V in C-PCM": 151.2}]}, {"quantity": "the path's highest free energy above the separate reactants at 25 °C, in kJ/mol", "methods_and_checks": ["Each cluster is a free molecule, whose name gives the bond that breaks after a dash, or as atoms 1 and 2 of its SMILES, and one step's rate isn't a film's etch rate. The functionals' values are def2-TZVPD single points by PySCF 2.15.1, in SMD water unless another continuum is named, on B3LYP-D4's structures, which a learned potential proposed, and with B3LYP-D4's vibrations. Any CCSD(T) is Psi4 1.11's DLPNO, with MP2's correction to the basis limit and ωB97M-V's solvation. The separate reactants are the cluster alone, and the etchant with its waters, each at 1 mol/L but for water, which is pure. Every method's barrier is along the path whose top is the lowest found by ωB97M-V, though it may start from a minimum beside that path, and every method's highest free energy is on that same path, which needn't be the lowest by the other methods. These calculations missed their check against measurements. ωB97M-V's barriers are 13 kJ/mol (17%) off on average for molecules in water, and order 49 of 53 clearly different pairs rightly, but its differences are about as far off as the measured ones are large. Against films' etch rates it's 27 kJ/mol (30%) off for Si, Ge and their compounds, and 44 (54%) too low for metals' oxides. It orders only 24 of 35 clear pairs of films rightly, and wrongly makes nitride faster than silica in dilute HF, and Ge slower than Si in H₂O₂.", "In our oxidations by peroxides, ωB97M-V is on average 14 kJ/mol (about 12% of the barrier) above CCSD(T) at 100 highest saddles whose O–O is over 1.7 Å, by up to 49, but on average level with it at 292 shorter ones. So a barrier with a long O–O is probably too high, and its choice between two mechanisms with unlike O–O lengths is unreliable.", "The products' complex is the lowest oxidised form that was found, which may lie further steps beyond the last saddle."], "members": [{"member": "SiH₃–SiH₃", "ωB97M-V": 135.2, "PBE0-D3(BJ)": 130.7, "r²SCAN-D4": 113.5, "LC-ωPBE-D3(BJ)": 150.0, "CCSD(T)": 145.1, "ωB97M-V in C-PCM": 143.9}, {"member": "SiH₂(SiH₃)–SiH₃", "ωB97M-V": 137.1, "PBE0-D3(BJ)": 139.0, "LC-ωPBE-D3(BJ)": 150.7, "ωB97M-V in C-PCM": 149.4}, {"member": "SiH(SiH₃)₂–SiH₃", "ωB97M-V": 138.9, "PBE0-D3(BJ)": 142.1, "LC-ωPBE-D3(BJ)": 149.5, "ωB97M-V in C-PCM": 151.2}]}, {"quantity": "the free energy of the whole reaction with the neutral reagent, between separate molecules with no explicit water at 25 °C, in kJ/mol", "methods_and_checks": ["Each cluster is a free molecule, whose name gives the bond that breaks after a dash, or as atoms 1 and 2 of its SMILES, and one step's rate isn't a film's etch rate. The functionals' values are def2-TZVPD single points by PySCF 2.15.1, in SMD water unless another continuum is named, on B3LYP-D4's structures, which a learned potential proposed, and with B3LYP-D4's vibrations. Any CCSD(T) is Psi4 1.11's DLPNO, with MP2's correction to the basis limit and ωB97M-V's solvation. The separate reactants are the cluster alone, and the etchant with its waters, each at 1 mol/L but for water, which is pure.", "Against eight measured equilibria, ωB97M-V's net reactions are 28 kJ/mol (109%) too favourable for the four in which HF replaces a borate's OH, and 6 (47%) off on average for the rest."], "members": [{"member": "SiH₃–SiH₃", "ωB97M-V": -502.7, "PBE0-D3(BJ)": -475.6, "r²SCAN-D4": -489.2, "LC-ωPBE-D3(BJ)": -490.9, "CCSD(T)": -512.1, "ωB97M-V in C-PCM": -504.9}, {"member": "SiH₂(SiH₃)–SiH₃", "ωB97M-V": -490.0, "PBE0-D3(BJ)": -463.2, "r²SCAN-D4": -476.5, "LC-ωPBE-D3(BJ)": -479.0, "CCSD(T)": -498.5, "ωB97M-V in C-PCM": -492.0}, {"member": "SiH(SiH₃)₂–SiH₃", "ωB97M-V": -477.9, "PBE0-D3(BJ)": -451.6, "r²SCAN-D4": -464.6, "LC-ωPBE-D3(BJ)": -467.2, "CCSD(T)": -485.8, "ωB97M-V in C-PCM": -480.0}], "agreement": {"margin": 4.0, "all methods": {"on_each_member's_sign": {"agree": 3, "disagree": 0}, "on_each_pair's_order": {"agree": 3, "disagree": 0}}, "PBE0-D3(BJ) against ωB97M-V": {"on_each_member's_sign": {"agree": 3, "disagree": 0}, "on_each_pair's_order": {"agree": 3, "disagree": 0}, "mean_difference": 26.7, "mean_absolute_difference_as_percent_of_the_mean_size": 5.5, "mean_absolute_difference_in_changes_between_members_as_percent_of_their_mean_size": 3.2}, "r²SCAN-D4 against ωB97M-V": {"on_each_member's_sign": {"agree": 3, "disagree": 0}, "on_each_pair's_order": {"agree": 3, "disagree": 0}, "mean_difference": 13.4, "mean_absolute_difference_as_percent_of_the_mean_size": 2.7, "mean_absolute_difference_in_changes_between_members_as_percent_of_their_mean_size": 0.8}, "LC-ωPBE-D3(BJ) against ωB97M-V": {"on_each_member's_sign": {"agree": 3, "disagree": 0}, "on_each_pair's_order": {"agree": 3, "disagree": 0}, "mean_difference": 11.2, "mean_absolute_difference_as_percent_of_the_mean_size": 2.3, "mean_absolute_difference_in_changes_between_members_as_percent_of_their_mean_size": 4.4}, "CCSD(T) against ωB97M-V": {"on_each_member's_sign": {"agree": 3, "disagree": 0}, "on_each_pair's_order": {"agree": 3, "disagree": 0}, "mean_difference": -8.6, "mean_absolute_difference_as_percent_of_the_mean_size": 1.8, "mean_absolute_difference_in_changes_between_members_as_percent_of_their_mean_size": 6.0}, "ωB97M-V in C-PCM against ωB97M-V": {"on_each_member's_sign": {"agree": 3, "disagree": 0}, "on_each_pair's_order": {"agree": 3, "disagree": 0}, "mean_difference": -2.1, "mean_absolute_difference_as_percent_of_the_mean_size": 0.4, "mean_absolute_difference_in_changes_between_members_as_percent_of_their_mean_size": 0.8}}}]}